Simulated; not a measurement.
{"step": "N2H4* → 2 NH2*", "covered_by": "CH2CHCH2*, 3 in the cell, or 3.0 a nm²", "face": "Rh(111)", "about": "Part of a network of reactions for the thermal atomic layer deposition of Rh on itself. The slab was cut from the crystal at rev-vdW-DF2's lattice (a = 3.811 Å), and is 6.6 Å thick, with its lowest 50% of atoms held. In rev-vdW-DF2's tests of this slab with Cl, CO and an adatom, a finer k-mesh than the energies' moved an energy of adsorption by up to 0.01 eV (0.6%), a wider cell (where the site was the same) by 0.04 eV (2.1%), and more held layers by 0.06 eV (3.0%), where the percentages are of those energies' mean size. The clean slab has no moment in rev-vdW-DF2, but r²SCAN+rVV10 has a magnetic state that is 3 meV an atom lower, which isn't used.", "method": "Plane-wave PAW DFT in our DFT code. rev-vdW-DF2 made the structures and vibrations, from starts that learned potentials proposed, and r²SCAN+rVV10, optB88-vdW and RPBE are single points on those structures. optB88-vdW is close kin to rev-vdW-DF2, so their agreement shows little. RPBE has no dispersion, so it binds large fragments too weakly, to the slab and to each other. A star marks what is adsorbed. Energies are electronic, with no zero-point energy unless they say so. PET-MAD ran with D3 dispersion. The slab is Rh64, with its lowest 32 atoms held, in a cell of 1.01 nm² by 22.5 Å, with a dipole correction. Its k-mesh is 2×2 shifted for structures and 3×3 shifted for energies, which are extrapolated from a Gaussian smearing of 0.2 eV. Each energy had a search for lower electronic states. rev-vdW-DF2's also tested for a magnet, and the other methods have spin only where it found one. In a bond or a structure the slab's atoms are marked (s) and the layer's (l), and z is from the slab's highest atom under the layer alone. Atoms count as bonded within 1.22 times the sum of their covalent radii plus 0.1 Å, and hollows of different stacking aren't told apart. Wavenumbers are with the slab held still, so by the reduced mass the stretch of a bond to one of its atoms is too low, by up to about half where that atom is much the lighter. The layer is held still too, so the stretch of a heavy atom's bond to one of its light atoms can be several times too low. The layer's copies are spectators, and whatever the equation names is added to them. Every structure has that same count, which stay whole on the slab but are arranged anew, and its energy is taken against the layer alone, as its own search arranged it, which needn't be the lowest way. What is added can squeeze the spectators into the rest of a small cell, which can cost more than on a wide face at this coverage. Only a metal atom that is added, bare or in a complex, may bond to spectators, and not if one of its ligands is their like. Any other bond to one counts as another species, and so as another step. Whether such a layer would form, or last at a process's temperature, isn't tested here. Each reactant and product is at its lowest found, in a cell of its own with the whole layer.", "the_layer_alone_in_rev-vdW-DF2": {"copies_by_their_bonds": {"C to 1 Rh (×3)": 3}}, "search": "The learned potential PET-MAD began 18 scans and 40 guesses with the bonds half made, tried tops in 64 further arrangements of the spectators, and refined the lowest. DFT tried 3 of its lowest paths, and a lower one may exist. Moves between sites, of the spectators too, are taken to be faster than the step.", "known_errors": ["Against 15 barriers of small molecules on Ru, Rh, Ir and NiAl, derived from measurements (three are those of functionals that match molecular beams, one of them RPBE), the mean absolute error was 0.41 eV (46% of the mean size) in rev-vdW-DF2, 0.50 (55%) in r²SCAN+rVV10, 0.35 (39%) in optB88-vdW and 0.16 (18%) in RPBE. On average rev-vdW-DF2 put the 7 from the gas 0.56 eV (77%) too low, the 5 splittings on the surface 0.29 eV (31%) too low and the 3 recombinations 0.28 eV (22%) too high. In rev-vdW-DF2, 29 differences between them of over 0.2 eV (0.87 on average) were 58% off, and 86% had the right sign. So rev-vdW-DF2 missed our pass mark (0.2 eV and 25%, with differences under 50% off and 85% right in sign). RPBE met it. Trends between faces are barely tested. No measured case had a halogen, a precursor or a large ligand, or was on Mo or a silicide.", "That check is of clean faces. Among spectators only two values were checked, water's binding among O on Ru and CO's barrier to burning among O on Rh (with 0.44 of a layer, against the measured 0.5), and the mean absolute error was 0.18 eV (20% of the mean size) in rev-vdW-DF2, 0.33 (37%) in r²SCAN+rVV10, 0.18 (21%) in optB88-vdW and 0.27 (30%) in RPBE. These are too few for a pass.", "A lower arrangement may exist. A fragment that is no step's reactant has seldom had such a start.", "Of 161 random states and tops on covered faces, a search twice as long from another seed found one lower by over 0.1 eV for 29 (18%), by 1.12 eV at most, and only a higher one for 25. It found one for 1 of the 2 that had none.", "In 14 random cases with no spin in the narrower cells, VASP's r²SCAN+rVV10 gave the saddles' heights over their two ends within 0.008 eV of this program's on average (1.0% of their mean size), and 0.04 eV at worst."], "outcome": "The top is a saddle that was converged on DFT's forces, with a negative curvature along its mode. DFT relaxations from its two sides gave the structures before and after it. Those could stop at 0.05 eV/Å, so either may be a shelf and no true minimum.", "top_above_the_reactants_eV": {"covered": {"rev-vdW-DF2": 0.33, "r²SCAN+rVV10": 0.4, "optB88-vdW": 0.33, "RPBE": 0.53, "range": "0.20 eV, 50% of their mean size (0.07 eV without RPBE)"}, "clean": {"rev-vdW-DF2": 0.39, "r²SCAN+rVV10": 0.49, "optB88-vdW": 0.33, "RPBE": 0.33}}, "top_above_the_free_molecule_eV": {"covered": {"rev-vdW-DF2": -0.69, "r²SCAN+rVV10": -0.82, "optB88-vdW": -0.71, "RPBE": 0.57, "range": "1.39 eV, 199% of their mean size (0.13 eV without RPBE)", "signs": "differ, but only by RPBE's"}, "clean": {"rev-vdW-DF2": -1.17, "r²SCAN+rVV10": -1.28, "optB88-vdW": -1.19, "RPBE": -0.27}}, "top_above_the_products_eV": {"covered": {"rev-vdW-DF2": 1.75, "r²SCAN+rVV10": 1.99, "optB88-vdW": 1.72, "RPBE": 1.57, "range": "0.42 eV, 24% of their mean size (0.27 eV without RPBE)"}, "clean": {"rev-vdW-DF2": 1.69, "r²SCAN+rVV10": 1.92, "optB88-vdW": 1.66, "RPBE": 1.59}}, "reaction_energy_eV": {"covered": {"rev-vdW-DF2": -1.42, "r²SCAN+rVV10": -1.59, "optB88-vdW": -1.4, "RPBE": -1.05, "range": "0.54 eV, 40% of their mean size (0.19 eV without RPBE)", "signs": "agree"}, "clean": {"rev-vdW-DF2": -1.3, "r²SCAN+rVV10": -1.44, "optB88-vdW": -1.33, "RPBE": -1.26}}, "rise_of_the_top_from_the_clean_face_eV": {"rev-vdW-DF2": 0.48, "r²SCAN+rVV10": 0.46, "optB88-vdW": 0.49, "RPBE": 0.83, "range": "0.37 eV, 65% of their mean size (0.03 eV without RPBE)", "signs": "agree"}, "rates": {"about": "By transition-state theory, at kT/h over the highest in free energy of the top and the two sides, with no tunnelling, diffusion or count of equivalent paths. Where two fragments meet, a constant is per site, and is to be multiplied by both coverages. The adsorbate's atoms vibrate harmonically on a rigid slab, with imaginary modes and those under 50 cm⁻¹ raised to that, which understates the entropy of what is loosely bound. They leave out the layer's own vibrations and the entropy of its arrangements.", "°C": [200, 300, 400], "forward": {"rev-vdW-DF2_zero_point_change_to_the_top_eV": -0.1, "rev-vdW-DF2_prefactor_over_the_top_at_300_°C_per_s": "1.0e+12", "log10_rate_constant_per_s": {"rev-vdW-DF2": [9.6, 10.0, 10.4], "r²SCAN+rVV10": [8.8, 9.4, 9.9], "optB88-vdW": [9.6, 10.1, 10.4], "RPBE": [7.4, 8.3, 8.9], "range": [2.2, 1.8, 1.5], "range_without_RPBE": [0.8, 0.7, 0.5]}}, "backward": {"rev-vdW-DF2_zero_point_change_to_the_top_eV": -0.01, "rev-vdW-DF2_prefactor_over_the_top_at_300_°C_per_s": "9.9e+12", "log10_rate_constant_per_s": {"rev-vdW-DF2": [-5.6, -2.3, 0.0], "r²SCAN+rVV10": [-8.1, -4.4, -1.8], "optB88-vdW": [-5.3, -2.1, 0.2], "RPBE": [-3.7, -0.8, 1.3], "range": [4.4, 3.6, 3.1], "range_without_RPBE": [2.8, 2.3, 2.0]}}, "from_the_gas": {"about": "Of an ideal gas that is trapped at every collision, and then either leaves or takes this step, on 15 sites a nm². It assumes a free way to where the path begins, which may be a ready hole in the layer, so the real chance may be orders of magnitude lower.", "collisions_per_site_and_s_at_10_Pa": [14000.0, 13000.0, 12000.0], "log10_chance_per_collision_if_the_way_in_is_free": {"rev-vdW-DF2": [0.0, 0.0, 0.0], "r²SCAN+rVV10": [0.0, 0.0, 0.0], "optB88-vdW": [0.0, 0.0, 0.0], "RPBE": [-10.1, -9.0, -8.2], "range": [10.1, 9.0, 8.2], "range_without_RPBE": [0.0, 0.0, 0.0]}}}, "in_rev-vdW-DF2": {"apart": {"N2H4*": "N to 1 Rh", "NH2*": "N to 2 Rh"}, "along_the_path": {"before": {"eV_against_the_top_on_the_structures_mesh": -0.29, "parting_N1–N4_Å": 1.48, "bonded": "N to 1 Rh (×2)"}, "top": {"eV_against_the_top_on_the_structures_mesh": 0.0, "parting_N1–N4_Å": 1.93, "bonded": "N to 1 Rh (×2)"}, "after": {"eV_against_the_top_on_the_structures_mesh": -0.92, "parting_N1–N4_Å": 3.73, "bonded": "N to 1 Rh; N to 2 Rh"}}, "at_the_top": {"bonds_to_the_slab_Å": {"N1–Rh(s)": [2.0], "N4–Rh(s)": [1.98]}, "own_bonds_Å": {"N1–H2": 1.03, "N1–H3": 1.03, "N4–H5": 1.03, "N4–H6": 1.03}, "bader_charge_e": -0.08, "bader_charges_e": {"N1": -0.76, "H2": 0.35, "H3": 0.35, "N4": -0.76, "H5": 0.36, "H6": 0.37}, "work_function_eV": {"the_layer_alone": 4.13, "with_it": 3.58}, "wavenumbers_cm-1": "283i 129 153 240 434 457 537 581 770 796 814 850 1420 1442 3288 3298 3404 3417", "to_the_nearest_spectators_Å": ["H2–H(l) 2.11", "H6–H(l) 2.14", "H3–H(l) 2.28"], "structure_Å": "N1 0.00 0.00 1.89; H2 -0.62 -0.60 2.45; H3 0.81 0.29 2.46; N4 -1.03 1.63 1.86; H5 -1.88 1.34 2.35; H6 -0.47 2.26 2.45; Rh(s) 0.22 -0.36 -0.06; Rh(s) -1.12 1.93 -0.10; H(l) -0.06 -2.63 2.20; H(l) -0.56 4.40 2.39; H(l) 2.88 1.22 2.28"}}, "doubts": ["The barrier to getting through the layer from the gas has no estimate here, and may be what limits this step."], "run_times": ["a search for a fragment's layers with the learned potential PET-MAD (136 atoms): 3,012 s on 16 vCPUs (AMD EPYC).", "anneals by molecular dynamics, and relaxations with a learned potential, and not DFT (88 atoms): 107 s on one shared H100.", "relaxations with a learned potential, and not DFT (88 atoms): 1 s on one shared H100.", "rev-vdW-DF2 relaxation of a slab in our DFT code, 5 runs (88 atoms): 83 to 106 s each on 16 vCPUs (AMD EPYC, Intel Xeon).", "rev-vdW-DF2 single point on a slab in our DFT code, with a search for lower electronic states, 4 runs (88 to 94 atoms): 24 to 368 s each on 16 vCPUs (AMD EPYC).", "a search for a fragment's poses with the learned potential PET-MAD (70 atoms): 148 s on 16 vCPUs (AMD EPYC).", "a search for a step's saddles with the learned potential PET-MAD, 2 runs (70 to 94 atoms): 1,165 to 1,632 s each on 16 vCPUs (AMD EPYC).", "a search for a fragment's poses among spectators with the learned potential PET-MAD (94 atoms): 746 s on 16 vCPUs (Intel Xeon).", "rev-vdW-DF2 search for a saddle and its ends in our DFT code, with the learned potential PET-MAD choosing the steps (94 atoms): 1,055 s on 16 vCPUs (Intel Xeon).", "r²SCAN+rVV10 single point on a slab in our DFT code, with a search for lower electronic states, 2 runs (88 to 94 atoms): 127 to 443 s each on 16 vCPUs (AMD EPYC, Intel Xeon).", "optB88-vdW single point on a slab in our DFT code, with a search for lower electronic states, 2 runs (88 to 94 atoms): 74 to 163 s each on 16 vCPUs (AMD EPYC, Intel Xeon).", "RPBE single point on a slab in our DFT code, with a search for lower electronic states, 2 runs (88 to 94 atoms): 41 to 49 s each on 16 vCPUs (AMD EPYC, Intel Xeon).", "rev-vdW-DF2 force constants of an adsorbate by finite differences in our DFT code (94 atoms): 667 s on 16 vCPUs (AMD EPYC)."]}